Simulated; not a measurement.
{"formula": "YScAu2Ga2", "space_group": "P-3m1", "property": "Mössbauer parameters", "of": {"nucleus": "197Au"}, "method": {"name": "r²SCAN", "program": "dft", "known_error": "Those of linear gold(I) were 11 to 38% too small, and those of square-planar gold(III) up to 1.9 mm/s off, most of all where the measured one is near zero."}, "notes": ["Spin–orbit coupling is left out, which can move the gradients at and beside Au. In our tests it moved some heavy elements' by next to nothing, and Bi's in Bi₂Se₃ by over half.", "The line was fitted to shifts from −1.47 to +2.45 mm/s, so one outside that range may be further off."], "values": {"sites": {"Au": {"isomer_shift_mm_per_s": null, "quadrupole_splitting_mm_per_s": 2.68, "Vzz_1e21_V_per_m2": 25.2, "asymmetry": 0, "Vzz_axis": "along c"}}}, "structure": {"cell": {"a": 4.434, "c": 6.888}, "sites": [["Y", "1a", 0, 0, 0], ["Sc", "1b", 0, 0, 0.5], ["Au", "2d", "1/3", "2/3", 0.2796], ["Ga", "2d", "1/3", "2/3", 0.7163]], "relaxed_in": "r²SCAN", "starting_structure": "a calculated one from the Alexandria database"}, "ground_state": {"method": "r²SCAN", "program": "dft", "energy_above_hull_meV_per_atom": 6, "magnetic_order": "none"}, "notes_on_the_results": {"notes": ["The parameters are for atoms at rest. Velocities are for the γ ray of 77.3 keV. The splitting has the sign of eQVzz, for the ground level's tabulated quadrupole moment Q of +547 mb (Stone, IAEA, INDC(NDS)-0833, 2021).", "At Au the isomer shift comes out as +4.46 mm/s.", "By Löwdin's projections in the DFT code, Au's d orbitals hold 9.52 electrons, and dxy + dx²−y² − (dxz + dyz)/2 − dz² is −0.06, with z along the axis of Vzz. These counts move charge from anions to cations, so they compare only between sites with like neighbours, and to about 0.03 electron. A positive imbalance makes Vzz more positive, but uneven p orbitals, which aren't counted, often outweigh it.", "The isomer shift is against a source in Pt, from the density at the nucleus by a straight line that is fitted to the measured shifts of 12 sites. It misses those by nearly a fifth of their range, so the shift isn't given as a value."]}, "run_times": {"this_property": ["r²SCAN single point with electric field gradients (6 atoms, 3,600 k-points): 36 s on 4 vCPUs (Intel Xeon).", "r²SCAN single point with electric field gradients on a coarser k-mesh as a check (6 atoms, 1,960 k-points): 36 s on 4 vCPUs (Intel Xeon).", "r²SCAN single point (6 atoms, 847 k-points): 20 s on 4 vCPUs (AMD EPYC).", "Together these used 6.1 vCPU-minutes."]}}